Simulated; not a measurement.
{"formula": "TiCoRhSn", "space_group": "F-43m", "property": "Mössbauer parameters", "of": {"nucleus": "119Sn"}, "method": {"name": "r²SCAN", "program": "dft", "known_error": "In our tests its isomer shifts missed 27 measured ones by 0.12 mm/s on average, and its splittings were typically a quarter off, and too large for tin(II)."}, "notes": ["The parameters are for atoms at rest. Velocities are for the γ ray of 23.87 keV.", "The hyperfine field rests on the calculated magnetic order, leaves out its orbital and dipolar parts, and isn't given as a value. At Sb in Pd₂MnSb it was 15% too large (Phys. Rev. C 13, OSTI 7362589).", "The isomer shift is against CaSnO₃ or SnO₂, from the density at the nucleus by a straight line that is fitted to the measured shifts of 27 sites. How well it ranks similar crystals hasn't been tested.", "The values leave out spin–orbit coupling.", "The remaining notes are on the crystal's structure and ground state.", "r²SCAN puts the magnetic metals Cr, Fe and Co too low in energy beside many of their compounds, so one that has been made can seem unstable, most of all where that element is among its competing phases.", "r²SCAN can give a metal moments that are too large, or that the real one lacks, and can choose the wrong order."], "caution": "The crystal's structure or ground state is in some doubt; see the notes after the results.", "structure": {"cell": {"a": 6.216}, "sites": [["Ti", "4a", 0, 0, 0], ["Co", "4c", 0.25, 0.25, 0.25], ["Rh", "4d", 0.75, 0.75, 0.75], ["Sn", "4b", 0.5, 0.5, 0.5]], "relaxed_in": "r²SCAN", "starting_structure": "a calculated one from the Alexandria database"}, "values": {"sites": {"Sn": {"isomer_shift_mm_per_s": 1.18, "quadrupole_splitting_mm_per_s": 0, "contact_hyperfine_field_T": null}}}, "ground_state": {"method": "r²SCAN", "program": "dft", "energy_above_hull_meV_per_atom": 4, "magnetic_order": "ferromagnetic"}, "notes_on_the_results": {"notes": ["At Sn the calculation gives a contact hyperfine field of +17.6 T, counted as positive along the crystal's net spin moment.", "By Löwdin's projections, Sn's valence shell holds 1.33 s and 3.26 p electrons. These counts move charge from anions to cations, so they compare only between sites with like neighbours, and to about 0.03 electron. In a few test crystals an s electron was worth about +3.6 mm/s of shift, and a p electron −0.4.", "The remaining notes are on the crystal's structure and ground state.", "The crystal's relaxation moved far from the starting structure.", "The crystal's relaxation began in space group I-4m2 with 4 atoms in the primitive cell, and ended within 0.03 Å of the higher symmetry of space group F-43m."]}, "run_times": {"this_property": ["r²SCAN single point with electric field gradients, 2 runs (4 atoms, spin-polarised): 61 s (19×19×19 k-mesh) and 1.9 min (26×26×26 k-mesh) on 16 vCPUs (AMD EPYC).", "r²SCAN single point (4 atoms, 16×16×16 k-mesh, spin-polarised): 3.1 min on 4 vCPUs (Intel Xeon).", "Together these used 58 vCPU-minutes."]}}